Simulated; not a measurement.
{"series": "Core levels after adsorption of InCl3 on Si(100)", "what_changes": "how the surface is ended", "about": "These values are gathered from the members' own records, and the series may have further members that aren't given here. A pair of members is compared in the methods that have both. The methods disagree on it if two put it in opposite orders, each by more than any stated margin, and it's otherwise too close to tell if one is within that margin. Signs are counted likewise. A percentage is null where the mean size is within the margin. Agreement between methods doesn't show that they're right.", "quantities": [{"quantity": "In 3d5/2 binding energy from the clean face's vacuum level, in eV", "methods_and_checks": ["Plane-wave PAW DFT in VASP 6.6.1, as the difference of total energies with and without a core hole, corrected on a surface for the hole's periodic images. Each functional takes the same structure, which r²SCAN+rVV10 in our DFT code relaxed, mostly from a learned potential's proposal. Each element's binding energies are tied to one measured line, so the functionals' agreement on their size shows little, and it's their changes between members that test them. The runs have a frozen core, and on our test molecules r²SCAN's 2p shifts of Al, Si, P and S were on average 6 to 7% larger than all-electron PySCF's, by up to 0.6 eV, and some metals' were off by as large a share or more. A small shift whose initial- and final-state parts nearly cancel can be off by a larger one. A member with unlike atoms of an element gives the sort that its note names. Unless the quantity names an element, that atom can be of another element from one member to the next, as the one that binds comes first. Outside metals each face has its own zero, its vacuum level, so a change of binding energy between faces includes that of their potentials, and spectra wouldn't show it as it stands. Members can differ in their site and coverage, and their own records have the known errors."], "members": [{"member": "bare Si(100), with buckled dimers (p(2×2))", "note": "3d5/2 of In in InCl3, bonded to Cl, and to 2 Si of the surface; its own record has a doubt; its sort is unchecked against measurements", "r²SCAN": 449.52, "HSE06": 449.54, "PBEsol": 449.31}, {"member": "Si(100)-(2×1), with one H on each dimer atom", "note": "3d5/2 of In in InCl3, bonded to H and 3 Cl; its own record has a doubt; its sort is unchecked against measurements. Its energy was slow to settle, probably as electrons drifted into a level that the hole pulls down, so every functional's value may include some or all of that transfer.", "r²SCAN": 450.54, "HSE06": 450.61, "PBEsol": 450.33}, {"member": "Si(100)-(2×1), with one OH and one H on each dimer, and every OH on the same side of the row", "note": "3d5/2 of In in InCl3, bonded to 3 Cl, and to O of the surface; its own record has a doubt; its sort is unchecked against measurements. Its energy was slow to settle, probably as electrons drifted into a level that the hole pulls down, so every functional's value may include some or all of that transfer.", "r²SCAN": 450.45, "HSE06": 450.52, "PBEsol": 450.27}], "agreement": {"margin": 0.1, "all methods": {"on_each_member's_sign": {"agree": 3, "disagree": 0}, "on_each_pair's_order": {"agree": 2, "disagree": 0, "too_close_to_tell": 1}}, "HSE06 against r²SCAN": {"on_each_member's_sign": {"agree": 3, "disagree": 0}, "on_each_pair's_order": {"agree": 2, "disagree": 0, "too_close_to_tell": 1}, "mean_difference": 0.0533, "mean_absolute_difference_as_percent_of_the_mean_size": 0.0, "mean_absolute_difference_in_changes_between_members_as_percent_of_their_mean_size": 4.9}, "PBEsol against r²SCAN": {"on_each_member's_sign": {"agree": 3, "disagree": 0}, "on_each_pair's_order": {"agree": 2, "disagree": 0, "too_close_to_tell": 1}, "mean_difference": -0.2, "mean_absolute_difference_as_percent_of_the_mean_size": 0.0, "mean_absolute_difference_in_changes_between_members_as_percent_of_their_mean_size": 2.9}}}, {"quantity": "shift from free InCl3's In bonded to 3 Cl, in eV", "methods_and_checks": ["Plane-wave PAW DFT in VASP 6.6.1, as the difference of total energies with and without a core hole, corrected on a surface for the hole's periodic images. Each functional takes the same structure, which r²SCAN+rVV10 in our DFT code relaxed, mostly from a learned potential's proposal. Each element's binding energies are tied to one measured line, so the functionals' agreement on their size shows little, and it's their changes between members that test them. The runs have a frozen core, and on our test molecules r²SCAN's 2p shifts of Al, Si, P and S were on average 6 to 7% larger than all-electron PySCF's, by up to 0.6 eV, and some metals' were off by as large a share or more. A small shift whose initial- and final-state parts nearly cancel can be off by a larger one. A member with unlike atoms of an element gives the sort that its note names. Unless the quantity names an element, that atom can be of another element from one member to the next, as the one that binds comes first. Outside metals each face has its own zero, its vacuum level, so a change of binding energy between faces includes that of their potentials, and spectra wouldn't show it as it stands. Members can differ in their site and coverage, and their own records have the known errors."], "members": [{"member": "bare Si(100), with buckled dimers (p(2×2))", "note": "3d5/2 of In in InCl3, bonded to Cl, and to 2 Si of the surface; counted from free InCl3's In bonded to 3 Cl; its own record has a doubt; its sort is unchecked against measurements", "r²SCAN": -3.77, "HSE06": -3.79, "PBEsol": -3.85}, {"member": "Si(100)-(2×1), with one H on each dimer atom", "note": "3d5/2 of In in InCl3, bonded to H and 3 Cl; counted from free InCl3's In bonded to 3 Cl; its own record has a doubt; its sort is unchecked against measurements. Its energy was slow to settle, probably as electrons drifted into a level that the hole pulls down, so every functional's value may include some or all of that transfer.", "r²SCAN": -2.76, "HSE06": -2.72, "PBEsol": -2.82}, {"member": "Si(100)-(2×1), with one OH and one H on each dimer, and every OH on the same side of the row", "note": "3d5/2 of In in InCl3, bonded to 3 Cl, and to O of the surface; counted from free InCl3's In bonded to 3 Cl; its own record has a doubt; its sort is unchecked against measurements. Its energy was slow to settle, probably as electrons drifted into a level that the hole pulls down, so every functional's value may include some or all of that transfer.", "r²SCAN": -2.85, "HSE06": -2.81, "PBEsol": -2.89}], "agreement": {"margin": 0.1, "all methods": {"on_each_member's_sign": {"agree": 3, "disagree": 0}, "on_each_pair's_order": {"agree": 2, "disagree": 0, "too_close_to_tell": 1}}, "HSE06 against r²SCAN": {"on_each_member's_sign": {"agree": 3, "disagree": 0}, "on_each_pair's_order": {"agree": 2, "disagree": 0, "too_close_to_tell": 1}, "mean_difference": 0.02, "mean_absolute_difference_as_percent_of_the_mean_size": 1.1, "mean_absolute_difference_in_changes_between_members_as_percent_of_their_mean_size": 5.9}, "PBEsol against r²SCAN": {"on_each_member's_sign": {"agree": 3, "disagree": 0}, "on_each_pair's_order": {"agree": 2, "disagree": 0, "too_close_to_tell": 1}, "mean_difference": -0.06, "mean_absolute_difference_as_percent_of_the_mean_size": 1.9, "mean_absolute_difference_in_changes_between_members_as_percent_of_their_mean_size": 4.0}}}, {"quantity": "Cl 2p3/2 binding energy from the clean face's vacuum level, in eV", "methods_and_checks": ["Plane-wave PAW DFT in VASP 6.6.1, as the difference of total energies with and without a core hole, corrected on a surface for the hole's periodic images. Each functional takes the same structure, which r²SCAN+rVV10 in our DFT code relaxed, mostly from a learned potential's proposal. Each element's binding energies are tied to one measured line, so the functionals' agreement on their size shows little, and it's their changes between members that test them. The runs have a frozen core, and on our test molecules r²SCAN's 2p shifts of Al, Si, P and S were on average 6 to 7% larger than all-electron PySCF's, by up to 0.6 eV, and some metals' were off by as large a share or more. A small shift whose initial- and final-state parts nearly cancel can be off by a larger one. A member with unlike atoms of an element gives the sort that its note names. Unless the quantity names an element, that atom can be of another element from one member to the next, as the one that binds comes first. Outside metals each face has its own zero, its vacuum level, so a change of binding energy between faces includes that of their potentials, and spectra wouldn't show it as it stands. Members can differ in their site and coverage, and their own records have the known errors."], "members": [{"member": "bare Si(100), with buckled dimers (p(2×2))", "note": "2p3/2 of Cl in InCl3, bonded to Si of the surface; its own record has a doubt; its sort is unchecked against measurements", "r²SCAN": 204.15, "HSE06": 204.1, "PBEsol": 204.06}, {"member": "Si(100)-(2×1), with one H on each dimer atom", "note": "2p3/2 of Cl in InCl3, bonded to In; its sort is unchecked against measurements", "r²SCAN": 203.56, "HSE06": 203.55, "PBEsol": 203.55}, {"member": "Si(100)-(2×1), with one OH and one H on each dimer, and every OH on the same side of the row", "note": "2p3/2 of Cl in InCl3, bonded to In; its own record has a doubt; its sort is unchecked against measurements. Its energy was slow to settle, probably as electrons drifted into a level that the hole pulls down, so every functional's value may include some or all of that transfer.", "r²SCAN": 203.71, "HSE06": 203.74, "PBEsol": 203.68}], "agreement": {"margin": 0.1, "all methods": {"on_each_member's_sign": {"agree": 3, "disagree": 0}, "on_each_pair's_order": {"agree": 3, "disagree": 0}}, "HSE06 against r²SCAN": {"on_each_member's_sign": {"agree": 3, "disagree": 0}, "on_each_pair's_order": {"agree": 3, "disagree": 0}, "mean_difference": -0.01, "mean_absolute_difference_as_percent_of_the_mean_size": 0.0, "mean_absolute_difference_in_changes_between_members_as_percent_of_their_mean_size": 13.6}, "PBEsol against r²SCAN": {"on_each_member's_sign": {"agree": 3, "disagree": 0}, "on_each_pair's_order": {"agree": 3, "disagree": 0}, "mean_difference": -0.0433, "mean_absolute_difference_as_percent_of_the_mean_size": 0.0, "mean_absolute_difference_in_changes_between_members_as_percent_of_their_mean_size": 13.6}}}, {"quantity": "shift from free InCl3's Cl bonded to In, in eV", "methods_and_checks": ["Plane-wave PAW DFT in VASP 6.6.1, as the difference of total energies with and without a core hole, corrected on a surface for the hole's periodic images. Each functional takes the same structure, which r²SCAN+rVV10 in our DFT code relaxed, mostly from a learned potential's proposal. Each element's binding energies are tied to one measured line, so the functionals' agreement on their size shows little, and it's their changes between members that test them. The runs have a frozen core, and on our test molecules r²SCAN's 2p shifts of Al, Si, P and S were on average 6 to 7% larger than all-electron PySCF's, by up to 0.6 eV, and some metals' were off by as large a share or more. A small shift whose initial- and final-state parts nearly cancel can be off by a larger one. A member with unlike atoms of an element gives the sort that its note names. Unless the quantity names an element, that atom can be of another element from one member to the next, as the one that binds comes first. Outside metals each face has its own zero, its vacuum level, so a change of binding energy between faces includes that of their potentials, and spectra wouldn't show it as it stands. Members can differ in their site and coverage, and their own records have the known errors."], "members": [{"member": "bare Si(100), with buckled dimers (p(2×2))", "note": "2p3/2 of Cl in InCl3, bonded to Si of the surface; counted from free InCl3's Cl bonded to In; its own record has a doubt; its sort is unchecked against measurements", "r²SCAN": -1.77, "HSE06": -1.82, "PBEsol": -1.9}, {"member": "Si(100)-(2×1), with one H on each dimer atom", "note": "2p3/2 of Cl in InCl3, bonded to In; counted from free InCl3's Cl bonded to In; its sort is unchecked against measurements", "r²SCAN": -2.37, "HSE06": -2.37, "PBEsol": -2.41}, {"member": "Si(100)-(2×1), with one OH and one H on each dimer, and every OH on the same side of the row", "note": "2p3/2 of Cl in InCl3, bonded to In; counted from free InCl3's Cl bonded to In; its own record has a doubt; its sort is unchecked against measurements. Its energy was slow to settle, probably as electrons drifted into a level that the hole pulls down, so every functional's value may include some or all of that transfer.", "r²SCAN": -2.21, "HSE06": -2.19, "PBEsol": -2.27}], "agreement": {"margin": 0.1, "all methods": {"on_each_member's_sign": {"agree": 3, "disagree": 0}, "on_each_pair's_order": {"agree": 3, "disagree": 0}}, "HSE06 against r²SCAN": {"on_each_member's_sign": {"agree": 3, "disagree": 0}, "on_each_pair's_order": {"agree": 3, "disagree": 0}, "mean_difference": -0.01, "mean_absolute_difference_as_percent_of_the_mean_size": 1.1, "mean_absolute_difference_in_changes_between_members_as_percent_of_their_mean_size": 11.7}, "PBEsol against r²SCAN": {"on_each_member's_sign": {"agree": 3, "disagree": 0}, "on_each_pair's_order": {"agree": 3, "disagree": 0}, "mean_difference": -0.0767, "mean_absolute_difference_as_percent_of_the_mean_size": 3.6, "mean_absolute_difference_in_changes_between_members_as_percent_of_their_mean_size": 15.0}}}]}